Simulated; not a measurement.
{"formula": "Sr3La(CN2)2F5", "space_group": "Cm", "property": "effective masses", "method": {"name": "r²SCAN without spin–orbit coupling or phonons, as the bare bands' conductivity masses, averaged over each edge's carriers at 300 K", "program": "The DFT code and BoltzTraP2 26.3.1"}, "notes": ["A carrier's mass is the harmonic mean over directions.", "The distance to the next band is the least at one k-point, among the states within 0.1 eV of the edge.", "A density-of-states mass gives the effective density of states at 300 K, and can lie under the conductivity mass where a band isn't parabolic.", "Coordinates of k are in the reciprocal axes of the conventional cell.", "The remaining notes are on the crystal's structure and ground state.", "The gap in r²SCAN is typically 20 to 30% too narrow, by our tests."], "caution": "Some of these results are doubtful; see the notes after them.", "values": {"electron_mass_mₑ": 6.8, "electron_masses_by_direction_mₑ": {"along b": 5.6, "at 9° from [101]": 6.4, "at 9° from [10−1]": 9.2}, "electron_density_of_states_mass_mₑ": 4.6, "effective_density_of_conduction_states_at_300_K_per_cm3": 2.5e+20, "conduction_bottom_at": "zone-boundary point k = (0, 1, 0)", "distance_to_the_next_conduction_band_eV": 0.06, "hole_mass_mₑ": 3.6, "hole_masses_by_direction_mₑ": {"at 19° from a": 2.8, "at 19° from the normal to the ab plane": 3.3, "along b": 5.8}, "hole_density_of_states_mass_mₑ": 3.4, "effective_density_of_valence_states_at_300_K_per_cm3": 1.5e+20, "valence_top_at": "zone-boundary point k = (0, 1, 0.5)", "distance_to_the_next_valence_band_eV": 0.16}, "structure": {"cell": {"a": 6.573, "b": 11.541, "c": 6.548, "beta": 119.81}, "sites": [["Sr", "2a", 0, 0, 0], ["Sr", "4b", 0.1735, 0.3418, 0.3314], ["La", "2a", 0.3319, 0, 0.6646], ["C", "4b", 0.1861, 0.2486, 0.8235], ["N", "4b", 0.1132, 0.3363, 0.7015], ["N", "4b", 0.2604, 0.1604, 0.9427], ["F", "2a", 0.4129, 0, 0.3367], ["F", "2a", 0.6592, 0, 0.0682], ["F", "2a", 0.924, 0, 0.5884], ["F", "4b", 0.061, 0.1383, 0.336]], "relaxed_in": "r²SCAN", "starting_structure": "a calculated one from the Materials Project"}, "ground_state": {"method": "r²SCAN", "program": "dft", "energy_above_hull_meV_per_atom": 0, "magnetic_order": "none"}, "notes_on_the_results": {"on_the_method": {"known_error": "We have no test on bands as narrow as its electrons' and holes', whose masses depend strongly on the functional, and whose real carriers often hop as small polarons."}}, "run_times": {"this_property": ["r²SCAN single point with band energies, 4 runs (15 atoms, 48 k-points): from 14 s (bands at 78 k-points) to 35 s (bands at 320 k-points) on 16 vCPUs (AMD EPYC), summing to 1.8 min.", "BoltzTraP2, band interpolation and Boltzmann transport (15 atoms, 11 bands, 331 irreducible k-points): 8 s on 4 vCPUs (AMD EPYC).", "Together these used 29 vCPU-minutes."]}}